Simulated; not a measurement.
{"formula": "La2Au4Ga3Sb", "space_group": "P-4m2", "property": "orbital make-up of the electronic states", "method": {"name": "r²SCAN, with Löwdin's projections of the states", "program": "our DFT code", "known_error": "In our tests on 61 crystals, our DFT code and VASP agreed within 0.05 eV on a centre and 1 point on a share nine times in ten, but another choice of orbitals often changes a share by 10 to 60% of itself, and typically moves a centre by 0.1 eV, or by 0.3 for an early metal's d and 0.7 for a metal's p."}, "notes": ["Our DFT code projects the states on free atoms' orbitals, made orthogonal by Löwdin's method, and our own script averages over energy, so counts and shares are approximate.", "A shell's centre is the mean energy of the middle 80% of its filled states, over all its element's atoms, and its marks are the means around their 10% and 90% points. Its count includes its share of the bonds, so a formally empty shell has one too.", "Energies are from the Fermi level, and states are counted down to −12 eV, or −17 for La 5d, Ga 4s, Ga 4p, Sb 5s and Sb 5p. A shell may have gaps between its marks, so its centre is a mean and needn't be a level. Weight in a distant band can pull a mark far out, and the centre too.", "Densities of states are of both spins, and are converged to about 5%, except beside narrow peaks and in dips. Those at the Fermi level are averaged over about 0.1 eV, so beside a steep edge they take in its tail.", "The rest of the states lies in shells that aren't named, such as most elements' outer s, or in no orbital, as between the atoms. Most metals' empty p shells aren't projected on, so their neighbours' counts and shares take in part of that weight.", "The d shell of La is wide enough to take in part of the neighbours' states, so its weight in the filled states and at the Fermi level can be too high.", "The f shell of La is empty in the free atom, so its count is mixed in from other states, and its weight in the filled states and at the Fermi level depends much on the projection.", "These states are calculated without spin–orbit coupling, which would split Au 5d and Sb 5p."], "values": {"filled_shells": {"La 5d": {"electrons_per_atom": 2.1, "centre_eV": -2.51, "lower_mark_eV": -7.1, "upper_mark_eV": -0.3}, "La 4f": {"electrons_per_atom": 0.2, "centre_eV": -1.88, "lower_mark_eV": -5.5, "upper_mark_eV": -0.2}, "Au 5d": {"electrons_per_atom": 9.5, "centre_eV": -5.13, "lower_mark_eV": -6.3, "upper_mark_eV": -3.7}, "Ga 4s": {"electrons_per_atom": 1.3, "centre_eV": -6.43, "lower_mark_eV": -8.8, "upper_mark_eV": -1.5}, "Ga 4p": {"electrons_per_atom": 2.3, "centre_eV": -3.09, "lower_mark_eV": -6.8, "upper_mark_eV": -0.4}, "Sb 5s": {"electrons_per_atom": 1.6, "centre_eV": -9.8, "lower_mark_eV": -11.6, "upper_mark_eV": -3.1}, "Sb 5p": {"electrons_per_atom": 3.4, "centre_eV": -3.86, "lower_mark_eV": -7.3, "upper_mark_eV": -0.9}}, "states_at_the_fermi_level_per_eV_per_atom": 0.43, "mean_states_per_eV_per_atom_in_ranges_from_the_fermi_level": {"−1.5 to 0 eV": 0.46, "−0.3 to 0 eV": 0.49, "0 to 0.3 eV": 0.45, "0 to 1.5 eV": 0.37}, "shares_at_the_fermi_level_percent": {"La 5d": 33, "Ga 4p": 29, "Au 5d": 10, "Sb 5p": 9, "Ga 4s": 5, "La 4f": 5, "Sb 5s": 1, "the rest": 9}, "states_at_the_fermi_level_per_eV_per_atom_of_its_element": {"La 5d": 0.7, "La 4f": 0.1, "Au 5d": 0.11, "Ga 4s": 0.073, "Ga 4p": 0.41, "Sb 5s": 0.05, "Sb 5p": 0.37}}, "structure": {"cell": {"a": 4.48, "c": 10.921}, "sites": [["La", "2g", 0, 0.5, 0.2367], ["Au", "1a", 0, 0, 0], ["Au", "1b", 0.5, 0.5, 0], ["Au", "2g", 0, 0.5, 0.6481], ["Ga", "1c", 0.5, 0.5, 0.5], ["Ga", "2g", 0, 0.5, 0.8771], ["Sb", "1d", 0, 0, 0.5]], "relaxed_in": "r²SCAN", "starting_structure": "a calculated one from the Alexandria database"}, "ground_state": {"method": "r²SCAN", "program": "our DFT code", "energy_above_hull_meV_per_atom": 59, "magnetic_order": "none"}, "notes_on_the_results": {"notes": ["Within 1.5 eV of the Fermi level the density of states, per eV and atom and averaged over about 0.1 eV, is highest (0.65) at the upper end of that range. Within 1.5 eV of the Fermi level it is lowest (0.17) at +1.00 eV."]}, "run_times": {"this_property": ["Our DFT code, r²SCAN single point with density of states (10 atoms, 256 k-points, 1,350-point k-mesh for the density of states): 44 s on 16 vCPUs (AMD EPYC)."]}}